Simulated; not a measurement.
{"formula": "PdIBr", "space_group": "P2_1/c", "property": "band gap", "method": {"name": "HSE06, without phonons or spin–orbit coupling, but for the values that name the coupling", "program": "dft", "known_error": "In our tests on nine compounds of Pd, Pt or Ir without moments, none an oxide, fluoride or chloride, HSE06 missed the measured gap by 0.3 eV on average, either way."}, "notes": ["The change that spin–orbit coupling makes to the gap is from HSE06 made self-consistent with it.", "Coordinates of k are in the reciprocal axes of the conventional cell."], "structure": {"cell": {"a": 6.46, "b": 8.271, "c": 6.687, "beta": 104.82}, "sites": [["Pd", "4e", 0.2349, 0.1221, -0.0007], ["I", "4e", 0.4673, 0.1593, 0.7366], ["Br", "4e", 0.0109, 0.5872, 0.2715]], "relaxed_in": "r²SCAN+rVV10", "starting_structure": "a calculated one from the Open Quantum Materials Database"}, "values": {"band_gap_eV": 1.61, "gap_type": "direct", "valence_top_at": "zone-boundary point k = (0.5, 0, 0)", "conduction_bottom_at": "zone-boundary point k = (0.5, 0, 0)", "least_direct_gap_eV": 1.61, "band_gap_with_spin_orbit_eV": 1.56, "least_direct_gap_with_spin_orbit_eV": 1.56}, "ground_state": {"method": "r²SCAN+rVV10", "program": "dft", "energy_above_hull_meV_per_atom": 0, "band_gap_eV": 0.82, "band_gap_with_spin_orbit_eV": 0.8, "magnetic_order": "none"}, "run_times": {"this_property": ["HSE06 single point with band energies, 2 runs (12 atoms, 48 k-points): 22 s (bands at 1 k-point) and 28 s (bands at 7 k-points) on 32 vCPUs (Intel Xeon).", "HSE06 single point with band energies (12 atoms, 12 k-points, bands at 1 k-point): 34 s on 16 vCPUs (Intel Xeon).", "HSE06+SOC single point with band energies (12 atoms, 12 k-points, bands at 1 k-point): 31 s on 32 vCPUs (Intel Xeon).", "Together these used 52 vCPU-minutes."]}}